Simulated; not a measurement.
{"step": "Rh(acac)(cod)* → Rh(cyclo[CCH2CH2CHCHCH2CH2CH])(acac)* + H*", "abbreviations": {"acac": "acetylacetonate, C5H7O2", "cod": "1,5-cyclooctadiene, C8H12"}, "face": "Rh(100)", "about": "Part of a network of reactions for the thermal atomic layer deposition of Rh on itself. The slab was cut from the crystal at rev-vdW-DF2's lattice (a = 3.811 Å), and is 7.6 Å thick, with its lowest 60% of atoms held. In rev-vdW-DF2 its surface energy is 14% above that of the lowest face that was tried, (111). In rev-vdW-DF2's tests of this slab with Cl, CO and an adatom, a finer k-mesh than the energies' moved an energy of adsorption by up to 0.01 eV (0.6%), a wider cell (where the site was the same) by 0.007 eV (0.4%), and more held layers by 0.02 eV (1.1%), where the percentages are of those energies' mean size.", "method": "Plane-wave PAW DFT in our DFT code. rev-vdW-DF2 made the structures and vibrations, from starts that learned potentials proposed, and r²SCAN+rVV10, optB88-vdW and RPBE are single points on those structures. optB88-vdW is close kin to rev-vdW-DF2, so their agreement shows little, and RPBE has no dispersion, so it binds large fragments too weakly. A star marks what is adsorbed. Each fragment is alone in its cell on a clean face, where a film that grows is crowded and rough. Energies are electronic, with no zero-point energy unless they say so. The slab is Rh125, with its lowest 75 atoms held, in a cell of 1.82 nm² by 27.5 Å, with a dipole correction. Its k-mesh is 2×2 shifted for structures and 3×3 shifted for energies, which are extrapolated from a Gaussian smearing of 0.2 eV. Each energy had a search for lower electronic states. rev-vdW-DF2's also tested for a magnet, and the other methods have spin only where it found one. Wavenumbers are with the slab held still, so by the reduced mass the stretch of a bond to one of its atoms is too low, by up to about half where that atom is much the lighter. Reactants and products are each at their lowest found, and apart, from runs that aren't among those timed here. For a metal complex that any cycle doses, a whole silane, H2, O2, O3 and N2O, that is only among the forms in which it lands from the gas. Free molecules and solids were relaxed in rev-vdW-DF2 too, in cells and meshes of their own, and each method has one cutoff for them and the slab. Atoms count as bonded within 1.22 times the sum of their covalent radii plus 0.1 Å, and hollows of different stacking aren't told apart.", "search": "The learned potential PET-MAD began 18 scans and 40 guesses with the bonds half made, and refined the lowest, which it also tried at 24 other places. Another learned potential climbed from 32 copies of the lowest tops. DFT tried 2 of the lowest paths, and a lower one may exist. Moves between sites and conformers are taken to be faster than the step. One calculator jumped between all these structures, which is the likely cause of any warning on its trajectory's energy.", "known_errors": ["Against 15 barriers of small molecules on Ru, Rh, Ir and NiAl, derived from measurements (three are those of functionals that match molecular beams, one of them RPBE), the mean absolute error was 0.41 eV (46% of the mean size) in rev-vdW-DF2, 0.50 (55%) in r²SCAN+rVV10, 0.35 (39%) in optB88-vdW and 0.16 (18%) in RPBE. On average rev-vdW-DF2 put the 7 from the gas 0.56 eV (77%) too low, the 5 splittings on the surface 0.29 eV (31%) too low and the 3 recombinations 0.28 eV (22%) too high. In rev-vdW-DF2, 29 differences between them of over 0.2 eV (0.87 on average) were 58% off, and 86% had the right sign. So rev-vdW-DF2 missed our pass mark (0.2 eV and 25%, with differences under 50% off and 85% right in sign). RPBE met it. Trends between faces are barely tested. No measured case had a halogen, a precursor or a large ligand, or was on Mo or a silicide.", "In all 26 whole reactions that were checked against tabulated enthalpies (of metal halides, carbonyls and RuO₄), all four methods put the way from the gaseous precursor to the film too far uphill, by a mean 1.6 to 1.9 eV a molecule (47% to 57% of the mean size). Their spread doesn't show this error, and how it's shared among the steps is unknown.", "A random 162 steps were searched again on PET-MAD alone, about three times as hard and from another seed. In rev-vdW-DF2 its top was over 0.1 eV lower (about 14% of a typical barrier) in 24, and that much higher in 11. Only 10 of the lower ones were converged saddles that lead to the products, and those were at most 0.5 eV lower.", "As a test of the program alone, VASP made r²SCAN+rVV10 single points on the same structures for 1099 steps of smaller fragments without spin. Its barriers differed from our DFT code's by a mean 0.004 eV (0.6% of their mean size), and by at most 0.03."], "outcome": "The top is a saddle that was converged on DFT's forces, with a negative curvature along its mode. DFT relaxations from its two sides gave the structures before and after it. Those could stop at 0.05 eV/Å, so either may be a shelf and no true minimum.", "top_above_the_reactants_eV": {"rev-vdW-DF2": 0.1, "r²SCAN+rVV10": 0.08, "optB88-vdW": 0.17, "RPBE": 0.21, "range": "0.13 eV, 93% of their mean size (0.09 eV without RPBE)"}, "top_above_the_free_molecule_eV": {"rev-vdW-DF2": -3.16, "r²SCAN+rVV10": -3.92, "optB88-vdW": -3.07, "RPBE": 0.23, "range": "4.15 eV, 160% of their mean size (0.85 eV without RPBE)", "signs": "differ, but only by RPBE's"}, "reaction_energy_eV": {"rev-vdW-DF2": -0.65, "r²SCAN+rVV10": -0.77, "optB88-vdW": -0.56, "RPBE": -0.36, "range": "0.41 eV, 70% of their mean size (0.21 eV without RPBE)", "signs": "agree"}, "rates": {"about": "By transition-state theory, at kT/h over the highest in free energy of the top and the two sides, with no tunnelling, diffusion or count of equivalent paths. Where two fragments meet, a constant is per site, and is to be multiplied by both coverages. The adsorbate's atoms vibrate harmonically on a rigid slab, with imaginary modes and those under 50 cm⁻¹ raised to that, which understates the entropy of what is loosely bound.", "°C": [200, 300, 400], "forward": {"rev-vdW-DF2_zero_point_change_to_the_top_eV": -0.13, "rev-vdW-DF2_prefactor_over_the_top_at_300_°C_per_s": "2.9e+12", "log10_rate_constant_per_s": {"rev-vdW-DF2": [12.8, 12.7, 12.8], "r²SCAN+rVV10": [13.0, 12.9, 12.9], "optB88-vdW": [12.0, 12.2, 12.3], "RPBE": [11.6, 11.8, 11.9], "range": [1.4, 1.1, 1.0], "range_without_RPBE": [1.0, 0.7, 0.6]}}, "backward": {"rev-vdW-DF2_zero_point_change_to_the_top_eV": 0.05, "rev-vdW-DF2_prefactor_over_the_top_at_300_°C_per_s": "7.0e+12", "log10_rate_constant_per_s": {"rev-vdW-DF2": [4.3, 5.8, 6.8], "r²SCAN+rVV10": [3.2, 4.9, 6.1], "optB88-vdW": [4.6, 6.0, 7.0], "RPBE": [6.2, 7.4, 8.2], "range": [3.0, 2.5, 2.1], "range_without_RPBE": [1.4, 1.1, 0.9]}}, "from_the_gas": {"about": "Of an ideal gas that is trapped at every collision, and then either leaves or takes this step, on 15 sites a nm².", "collisions_per_site_and_s_at_10_Pa": [4600.0, 4200.0, 3800.0], "log10_chance_per_collision": {"rev-vdW-DF2": [0.0, 0.0, 0.0], "r²SCAN+rVV10": [0.0, 0.0, 0.0], "optB88-vdW": [0.0, 0.0, 0.0], "RPBE": [-7.8, -7.7, -7.5], "range": [7.8, 7.7, 7.5], "range_without_RPBE": [0.0, 0.0, 0.0]}}}, "in_rev-vdW-DF2": {"apart": {"Rh(acac)(cod)*": "Rh to 4 Rh; C to 1 Rh (×3); O to 1 Rh (×2); C to 2 Rh; H to 1 Rh", "Rh(cyclo[CCH2CH2CHCHCH2CH2CH])(acac)*": "Rh to 4 Rh; C to 1 Rh (×4); O to 1 Rh (×2); C to 2 Rh; H to 1 Rh", "H*": "H to 2 Rh"}, "along_the_path": {"before": {"eV_against_the_top_on_the_structures_mesh": -0.1, "parting_C18–H19_Å": 1.16, "bonded": "Rh to 4 Rh; C to 1 Rh (×3); O to 1 Rh (×2); C to 2 Rh; H to 1 Rh"}, "top": {"eV_against_the_top_on_the_structures_mesh": 0.0, "parting_C18–H19_Å": 1.44, "bonded": "Rh to 4 Rh; C to 1 Rh (×3); O to 1 Rh (×2); C to 2 Rh; H to 1 Rh"}, "after": {"eV_against_the_top_on_the_structures_mesh": -0.57, "parting_C18–H19_Å": 3.3, "bonded": "Rh to 4 Rh; C to 1 Rh (×3); O to 1 Rh (×2); C to 2 Rh; H to 2 Rh"}}, "at_the_top": {"bonds_to_the_slab_Å": {"Rh1–Rh(s)": [2.74, 2.88, 2.89, 3.11], "C6–Rh(s)": [2.19], "O7–Rh(s)": [2.06], "C8–Rh(s)": [2.29, 2.53], "C10–Rh(s)": [2.13], "O15–Rh(s)": [2.07], "C18–Rh(s)": [2.11], "H19–Rh(s)": [1.72]}, "own_bonds_Å": {"C2–C6": 1.51, "Rh1–O7": 2.16, "C6–O7": 1.37, "C6–C8": 1.45, "C8–C10": 1.46, "C10–C11": 1.52, "Rh1–O15": 2.26, "C10–O15": 1.36, "Rh1–C16": 2.1, "Rh1–C18": 2.15, "C16–C18": 1.42, "C18–C20": 1.52, "C20–C23": 1.54, "Rh1–C26": 2.12, "C23–C26": 1.52, "Rh1–C28": 2.14, "C26–C28": 1.43, "C28–C30": 1.52, "C16–C33": 1.51, "C30–C33": 1.54}, "bader_charge_e": -0.41, "bader_charges_e": {"Rh1": 0.58, "C2": 0.03, "C6": 0.49, "O7": -1.01, "C8": -0.11, "C10": 0.52, "C11": 0.03, "O15": -1.01, "C16": -0.05, "C18": -0.2, "C20": 0.04, "C23": 0.04, "C26": -0.08, "C28": -0.09, "C30": 0.05, "C33": 0.05}, "work_function_eV": {"clean": 5.37, "with_it": 4.23}, "d_band_centre_of_the_bonded_atoms_when_clean_eV": -1.69, "largest_move_of_a_slab_atom_Å": 0.16, "wavenumbers_cm-1": "715i 49 65 67 84 106 118 151 158 160 166 183 214 220 222 232 237 252 280 295 324 334 356 365 377 393 411 460 481 491 511 541 558 564 628 661 675 687 779 794 796 814 833 841 857 860 882 924 944 956 965 979 984 992 994 1005 1043 1069 1072 1133 1149 1157 1176 1193 1202 1203 1233 1261 1278 1286 1304 1312 1338 1341 1342 1382 1386 1392 1402 1403 1409 1414 1415 1420 1424 1453 1474 2786 2799 2891 2894 2898 2908 2940 2942 2949 2954 2960 2988 2992 3000 3015 3025 3036 3053", "structure_Å": "Rh1 0.00 0.00 2.22; C2 -3.39 -2.67 2.96; H3 -3.01 -3.62 2.56; H4 -4.49 -2.70 2.96; H5 -3.03 -2.57 4.00; C6 -2.87 -1.51 2.13; O7 -1.50 -1.54 2.04; C8 -3.64 -0.29 2.08; H9 -4.65 -0.39 2.49; C10 -3.15 1.09 2.07; C11 -3.88 2.09 2.95; H12 -3.63 3.11 2.64; H13 -3.54 1.96 4.00; H14 -4.96 1.95 2.90; O15 -1.82 1.33 2.01; C16 0.69 1.82 3.02; H17 0.10 2.60 2.53; C18 1.74 1.25 2.26; H19 2.07 2.33 1.36; C20 2.96 0.63 2.94; H21 3.15 1.17 3.88; H22 3.86 0.79 2.30; C23 2.76 -0.88 3.16; H24 3.19 -1.42 2.29; H25 3.34 -1.22 4.04; C26 1.31 -1.29 3.28; H27 1.09 -2.32 2.97; C28 0.40 -0.69 4.21; H29 -0.46 -1.29 4.52; C30 0.82 0.43 5.15; H31 1.89 0.30 5.42; H32 0.26 0.35 6.09; C33 0.58 1.81 4.53; H34 1.26 2.58 4.96; H35 -0.44 2.14 4.77; Rh(s) 1.62 -1.52 0.03; Rh(s) 1.64 1.19 0.15; Rh(s) -1.07 -1.54 0.03; Rh(s) -1.12 1.27 0.06; Rh(s) -3.77 -1.52 0.14; Rh(s) -3.82 1.22 0.06"}}, "notes": ["Whatever has over nine atoms other than H is in a wider cell than the rest. Each energy is taken against its own cell's clean slab."], "run_times": ["a search for a fragment's poses with the learned potential PET-MAD (160 atoms): 2,847 s on 16 vCPUs (AMD EPYC).", "a search for a step's saddles with the learned potential PET-MAD (160 atoms): 1,500 s on 16 vCPUs (AMD EPYC).", "rev-vdW-DF2 search for a saddle and its ends in our DFT code, with the learned potential PET-MAD choosing the steps (160 atoms): 3,246 s on 16 vCPUs (Intel Xeon).", "rev-vdW-DF2 relaxation of a slab in our DFT code (125 atoms): 209 s on 16 vCPUs (Intel Xeon).", "a run of our DFT code that needed more memory, 2 runs (125 to 160 atoms): 239 to 1,071 s each on 16 vCPUs (AMD EPYC, Intel Xeon).", "rev-vdW-DF2 single point on a slab in our DFT code, with a search for lower electronic states, 2 runs (125 to 160 atoms): 520 to 957 s each on 32 vCPUs (AMD EPYC, Intel Xeon).", "r²SCAN+rVV10 single point on a slab in our DFT code, with a search for lower electronic states, 2 runs (125 to 160 atoms): 477 to 551 s each on 16 vCPUs (AMD EPYC, Intel Xeon).", "optB88-vdW single point on a slab in our DFT code, with a search for lower electronic states, 2 runs (125 to 160 atoms): 203 to 224 s each on 16 vCPUs (AMD EPYC).", "RPBE single point on a slab in our DFT code, with a search for lower electronic states, 2 runs (125 to 160 atoms): 101 to 227 s each on 16 vCPUs (AMD EPYC, Intel Xeon).", "rev-vdW-DF2 single point on a slab in our DFT code, with a search for lower electronic states (125 atoms): 273 s on 16 vCPUs (Intel Xeon).", "searches for saddles and their ends with a learned potential, and not DFT (160 atoms): 17 s on one shared H100.", "rev-vdW-DF2 force constants of an adsorbate by finite differences in our DFT code, 6 runs (160 atoms): 1,634 to 2,584 s each on 16 vCPUs (AMD EPYC)."]}